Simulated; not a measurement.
{"formula": "TiO(SO4)·H2O", "space_group": "P2_12_12_1", "property": "surface energy and band edges", "of": {"face": "(0 0 1)", "termination": "O, with OH at 0.10 Å beneath it as cut"}, "method": {"name": "r²SCAN on a slab, with HSE06 for the band edges that are marked so", "program": "dft", "known_error": "In our tests on ten faces, ionisation energies were on average 0.4 eV off in HSE06 and 0.8 in r²SCAN, and up to 1.1 and 1.7 too low (MgO), and seven faces' affinities 0.3 and 0.4 eV off on average, and up to 0.9 and 1.2; the surface energy is untested."}, "notes": ["The cut breaks 4.5 Ti–O (1.84 Å) bonds per nm², besides 9.1 H···O (1.84 to 2.00 Å) hydrogen bonds, for the two new faces together.", "The slab is bare and stoichiometric. A learned potential (PET-OMat) chose its cut and starting positions, from which r²SCAN relaxed it, with its middle held. A reconstruction may have been missed.", "The remaining notes are on the crystal's structure and ground state.", "In a wide-gap oxide of Ti, V, Nb, Ta, Mo or W, the gap in r²SCAN is typically 0 to 15% below the measured edge of absorption, by our tests."], "structure": {"cell": {"a": 5.1, "b": 8.654, "c": 9.822}, "sites": [["Ti", "4a", 0.2437, 0.2114, 0.3794], ["H", "4a", 0.0727, 0.0752, 0.9502], ["H", "4a", 0.1143, 0.9274, 0.4689], ["S", "4a", 0.2334, 0.5847, 0.3241], ["O", "4a", 0.0342, 0.1374, 0.2108], ["O", "4a", 0.0399, 0.7321, 0.0212], ["O", "4a", 0.0728, 0.337, 0.738], ["O", "4a", 0.2193, 0.3876, 0.9685], ["O", "4a", 0.2348, 0.0226, 0.9256], ["O", "4a", 0.251, 0.5845, 0.7922]], "relaxed_in": "r²SCAN", "starting_structure": "a calculated one from the Materials Project", "slab": {"atoms": 120, "thickness_A": 29.5, "surface_cell": {"a": 5.1, "b": 8.65, "gamma": 90.0}}}, "values": {"surface_energy_J_per_m2": 0.62, "ionisation_energy_eV": 7.81, "electron_affinity_eV": 4.75, "ionisation_energy_hse06_eV": 8.58, "electron_affinity_hse06_eV": 4.38, "gap_at_face_eV": 3.06, "tensile_surface_stress_averaged_over_directions_N_per_m": 0.8, "outer_atoms_move_out_from_slab_middle_A": {"O": 0.2}}, "ground_state": {"method": "r²SCAN", "program": "dft", "energy_above_hull_meV_per_atom": 0, "magnetic_order": "none"}, "run_times": {"this_property": ["The learned potential PET-OMat, first guess at the structure, which DFT may not use (40 atoms): 14 s on 4 vCPUs (Intel Xeon).", "The learned potential PET-OMat, screening and relaxations of candidate slabs, 4 runs: from 3.8 min (at most 128 atoms, 1 face) to 16 min (at most 128 atoms, 10 faces) on 16 vCPUs, summing to 36 min.", "r²SCAN relaxation in a fixed cell, 6 runs (cell with vacuum): from 35 s (80 atoms, 8 k-points, 9 steps) to 2.1 min (200 atoms, 4 k-points, 11 steps) on 16 vCPUs, summing to 7.9 min.", "r²SCAN single point, 9 runs (cell with vacuum): from 12 s (80 atoms, 6 k-points) to 78 s (200 atoms, 6 k-points) on 16 vCPUs, summing to 5.3 min.", "r²SCAN single point, 3 runs (40 atoms, 36 k-points): 36 to 47 s each on 4 vCPUs (Intel Xeon), summing to 2.0 min.", "r²SCAN single point with band energies, 3 runs (cell with vacuum): from 86 s (120 atoms, 12 k-points, bands at 18 k-points) to 2.4 min (200 atoms, 6 k-points, bands at 14 k-points) on 16 vCPUs (AMD EPYC), summing to 5.4 min.", "r²SCAN single point with band energies, 2 runs (40 atoms, bands at 1 k-point): 23 s (16 k-points) and 26 s (18 k-points) on 4 vCPUs (Intel Xeon).", "HSE06 single point with band energies (40 atoms, 18 k-points, bands at 1 k-point): 30 s on 16 vCPUs (AMD EPYC).", "HSE06 single point, 3 runs (cell with vacuum): from 82 s (80 atoms, 6 k-points) to 2.8 min (120 atoms, 4 k-points) on 16 vCPUs (AMD EPYC), summing to 6.2 min.", "Together these used 17 vCPU-hours.", "These runs were for 3 cuts of its faces together."]}}